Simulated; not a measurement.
{"kind": "the pinning of a ferroelectric domain wall by a point defect", "material": "AlN", "phase": "wurtzite (P6₃mc), whose non-polar parent has flat hexagonal layers. That phase is assumed, and needn't be the stable one, nor switch in practice", "condition": "on its own relaxed lattice", "wall": "180° wall on (21-30), an IDB* with a kink every 2½ cells, whose step moves those kinks", "defect": "a vacancy of N, with a charge of +3", "site": "at (0.667, 0.333, 0) of the non-polar parent's cell", "method": "Plane-wave PAW DFT at 0 K, with no applied field and no zero-point energy, in our DFT code, whose builds are named with the runs below. The main method is r²SCAN+rVV10, on whose forces the structures were relaxed. The periodic cell has 216 sites and two walls, and is 27 Å long. Its vectors are held at the clean cell's, midway through a step. The defect repeats every 8.2 Å along the wall, one to 82 Å², and every energy is for that area. A uniform background balances its charge, with no correction. Its images make a charged sheet, whose field can attract a wall that is more polarisable than a domain. One wall was put at 8 places, 1.0 Å apart. At each, the defect began on its own site, wherever the switching had carried that, and its diffusion wasn't searched. Deep in a domain the defect lies 8.5 Å or more from either wall. Each time DFT relaxed it, the learned potential PET-MAD then relaxed 11 shaken copies, and DFT tried the lowest other forms that it found, and those from the wall's other places, if any. A wall's stated distance leaves out any slide or lean of under a fifth of a step. At its lowest place, the host's moves and any empty site count from a clean cell whose wall lies only about there, which can shift them by 0.1 Å or more. A climbing elastic band joins each place to the next. It began on the clean wall's path, and on another too where PET-MAD found a lower one from other orders of the moving rows. The values in r²SCAN, PBEsol, LDA and HSE06 are single points on the main method's structures, stretched to each one's own lattice, which tend to agree better than separate relaxations would. Our DFT code's energies are on a shifted 2×2×1 k-mesh, at a cutoff of 540 eV (510 in HSE06). Its search for lower electronic states was on for each of those points. They began as closed shells, and all of the main method's were also tested with spin.", "numerical_checks": "For 55 cases in AlN, GaN and ZnO, a cell of 1.5 or 2 times the area, with longer columns, changed 54 bindings by 0.012 eV on average (7% of their mean size, and 0.15 eV at most, though some under 0.04 eV rose by half or more), and one by 0.22 eV, or 46% (GaN's N vacancy with a charge of +3, which took another form in the wider cell). But the barrier through the defect, less the clean wall's, fell in 46 of the 47 that have one, on average by about 100% of its mean size, and in nine enough to change its sign. For three defects in PbTiO₃, at 2.25 times the area, those two changes were 27% and 87%. For six at HfO₂'s Pbca wall, at twice the area, they were 7% and 104%, and for a charged vacancy the second changed sign. At another of HfO₂'s (010) walls three bindings fell by 8 to 38%, most for a charged vacancy that had held the wall partway through a step. So barriers, and such bindings, hold only for the cell that is named. Other walls of fluorites, and the niobates, hadn't been compared so. In 16 cases VASP's bindings on the same structures differed by 4% on average. Three times as many shaken copies changed none of 15 defects in AlN, HfO₂ and PbTiO₃ by over 1 meV, but shakes can miss a lower form altogether. Only fluorites can have had such starts, and the method says if they did. ", "series": ["The 180° wall on (21-30), an IDB* with a kink every 2½ cells, whose step moves those kinks, in AlN, on its own relaxed lattice, with a defect at (0.667, 0.333, 0) of the non-polar parent's cell, in a supercell of 216 sites, changing the defect", "The 180° wall on (21-30), an IDB* with a kink every 2½ cells, whose step moves those kinks, in AlN, with a vacancy of N, with a charge of +3, at (0.667, 0.333, 0) of the non-polar parent's cell, changing the cell's width"], "lab_check": "No measured barrier or binding energy was found, nor any directly measured wall energy, so those are unchecked. The main method met five of six marks on walls' structure and gap, which were set beforehand. At GaN's (10-10) wall one domain's Ga layers lie 7.5 pm along c from the other's N layers, against a measured 8 ± 1 (7% less), and the wall expands by 4.7 pm, against 0 ± 4, which is the miss (1.7% of the planes' spacing; Labat et al., doi:10.1021/acsnano.5b03857). That plane is lower than (11-20), as is seen. The gap there is unchanged within 0.4%, where luminescence suggests a fall of 0.55% (arXiv:1607.04036). That met its mark only barely, so small changes of a gap shouldn't be trusted. In GaN with 31% Sc, the steps between facing columns are 2% larger for the metals, and 15% smaller for N, than those imaged in a film that its authors modelled at that share (arXiv:2312.08645).", "doubts": ["Some of these results are doubtful; see the notes after them."], "frame": "The wall lies in the xy plane, with the domain A above it and B below, and a step moves it upwards, so that B grows. From the non-polar parent, A's cations are shifted against its anions towards +x, and B's towards −x, and at a 90° wall both towards +z as well. A row is a line of atoms along x.", "meanings": "The binding energy is how far the lowest of the wall's places lies below the defect deep in the domain that it prefers. It's about zero or negative for a defect that repels the wall. The highest climb is the largest rise from any place to a later one as the wall passes, where steps beyond those calculated are taken to have the clean barrier.", "binding_energy_eV": {"r²SCAN+rVV10": 0.524, "r²SCAN": 0.506, "PBEsol": 0.501, "LDA": 0.52, "HSE06": 0.509}, "energy_deep_in_B_less_that_deep_in_A_eV": {"r²SCAN+rVV10": 0.0, "r²SCAN": 0.0, "PBEsol": 0.0, "LDA": 0.0, "HSE06": 0.0}, "clean_wall's_barrier_eV": {"r²SCAN+rVV10": 1.025, "r²SCAN": 1.027, "PBEsol": 0.94, "LDA": 0.976, "HSE06": 1.011}, "barrier_of_the_step_through_the_defect_upwards_and_downwards_eV": {"r²SCAN+rVV10": [0.544, 0.553], "r²SCAN": [0.57, 0.581], "PBEsol": [0.476, 0.482], "LDA": [0.497, 0.504], "HSE06": [0.568, 0.577]}, "highest_climb_to_pass_the_defect_upwards_and_downwards_eV": {"r²SCAN+rVV10": [1.576, 2.055], "r²SCAN": [1.593, 2.052], "PBEsol": [1.441, 1.885], "LDA": [1.497, 1.955], "HSE06": [1.598, 2.06]}, "agreement": "The methods agree on the sign of the defect's binding energy to the wall, and span 4% of the largest value. The methods agree on the sign of the barrier of the step through the defect, as the mean of its two directions, less the clean wall's, and span 8% of the largest value. The methods agree on the sign of the highest climb to pass the defect, in the harder direction, less the clean wall's barrier, and span 10% of the largest value.", "as_the_wall_passes": {"states": ["defect deep in A", "wall 3.7 Å below the defect", "top of band 1", "wall 2.7 Å below the defect", "top of band 2", "wall 1.7 Å below the defect", "top of band 3", "wall 0.7 Å below the defect", "top of band 4", "wall 0.3 Å above the defect", "top of band 5", "wall 1.4 Å above the defect", "top of band 6", "wall 2.4 Å above the defect", "top of band 7", "wall 3.4 Å above the defect", "defect deep in B"], "energies_eV": {"r²SCAN+rVV10": [0.0, -0.046, 1.383, 0.321, 1.53, 0.379, 0.939, -0.32, 0.224, -0.329, 0.436, -0.524, 0.842, 0.227, 0.966, -0.209, 0.0], "r²SCAN": [0.0, -0.047, 1.392, 0.327, 1.546, 0.386, 0.975, -0.296, 0.274, -0.306, 0.454, -0.506, 0.875, 0.23, 0.964, -0.213, 0.0], "PBEsol": [0.0, -0.037, 1.261, 0.287, 1.384, 0.34, 0.822, -0.322, 0.154, -0.328, 0.383, -0.501, 0.74, 0.21, 0.896, -0.182, 0.0], "LDA": [0.0, -0.037, 1.308, 0.295, 1.434, 0.353, 0.855, -0.335, 0.162, -0.341, 0.398, -0.52, 0.77, 0.217, 0.929, -0.186, 0.0], "HSE06": [0.0, -0.047, 1.388, 0.34, 1.551, 0.405, 0.978, -0.295, 0.272, -0.305, 0.433, -0.509, 0.879, 0.241, 0.951, -0.213, 0.0]}}, "in_r²SCAN+rVV10": {"clean_wall_energy_mJ_per_m2": 292, "single_domain": {"lattice_Å": {"a": 3.104, "c": 4.973}, "change_of_polarisation_as_the_wall_passes_by_Berry_phases_µC_per_cm2": 269.7}, "deep_in_A": {"a vacancy of N": {"distances_of_the_nearest_counter_ions_from_the_empty_site_Å": [2.29, 2.34, 2.36, 2.52, 3.16]}, "furthest_move_of_a_host_atom": "Al, by 0.62 Å"}, "deep_in_B": {"a vacancy of N": {"distances_of_the_nearest_counter_ions_from_the_empty_site_Å": [2.29, 2.34, 2.37, 2.52, 3.16]}, "furthest_move_of_a_host_atom": "Al, by 0.63 Å"}, "at_the_lowest_of_the_wall's_places": {"a vacancy of N": {"distances_of_the_nearest_counter_ions_from_the_empty_site_Å": [2.24, 2.28, 2.3, 2.64, 3.13]}, "furthest_move_of_a_host_atom": "Al, by 0.73 Å"}}, "from_the_last_filled_level_to_the_first_empty_one_on_the_k-mesh_deep_in_A_deep_in_B_and_at_the_lowest_place_eV": {"about": "The charged sheet bends the bands across this cell, which can narrow these by 1 eV or more, and in a squat cell its images can widen them. So they're neither the crystal's gap nor a lone defect's level.", "r²SCAN+rVV10": [0.57, 0.57, 0.47], "HSE06": [1.27, 1.28, 1.18], "with_the_walls_and_no_defect": {"r²SCAN+rVV10": 5.59, "HSE06": 6.35}}, "structure_in_r²SCAN+rVV10": {"about": "The atoms within 3.9 Å of the defect at the lowest of the wall's places, in Å from it.", "atoms": ["Al -0.718 -2.083 -0.378", "Al 0.252 0.712 2.149", "Al -0.723 1.439 -1.642", "Al 2.640 0.038 0.081", "N 2.020 0.584 1.733", "N -2.502 -1.725 -0.312", "N 0.020 -2.304 -2.009", "N -2.501 1.180 -1.320", "N 2.521 -1.754 -0.302", "N 2.517 1.204 -1.332", "N 0.023 0.599 -3.037", "N 0.007 -2.927 1.029", "N 0.016 2.962 -0.997", "Al -3.131 0.011 -0.004", "N -0.469 2.344 2.133", "N -0.493 -0.589 3.124", "N -2.974 0.592 1.746", "Al 1.934 -2.315 -2.019", "Al -0.555 3.521 0.706", "Al -0.586 -1.152 -3.415", "Al 1.932 0.601 -3.044", "Al 1.936 -2.924 1.035", "Al 1.924 2.951 -0.996", "Al 0.107 -2.334 2.845"]}, "notes_on_the_results": {"doubts": ["In r²SCAN+rVV10 the filled and empty levels of one structure lie only 0.12 eV apart, so its charges may not be where they are named.", "In r²SCAN the filled and empty levels of one structure lie only 0.14 eV apart, so its charges may not be where they are named.", "In PBEsol the filled and empty levels of one structure lie only 0.04 eV apart, so its charges may not be where they are named.", "In LDA the filled and empty levels of one structure lie only 0.04 eV apart, so its charges may not be where they are named."]}, "run_times": ["r²SCAN+rVV10 relaxation of the unit cell in our DFT code, with starts or steps proposed by the learned potential PET-MAD, and its Berry phases (4 atoms): 26 s on 8 vCPUs (AMD EPYC).", "r²SCAN+rVV10 relaxations and elastic bands of a clean wall in our DFT code, with starts or steps proposed by the learned potential PET-MAD (108 atoms): 710 s on 8 vCPUs (AMD EPYC).", "r²SCAN+rVV10 single points in our DFT code, with a search for lower electronic states, 2 runs (108 to 216 atoms): 142 to 404 s each on 8 vCPUs (AMD EPYC).", "r²SCAN+rVV10 relaxations and elastic bands of the clean wall in the defect's cell, in our DFT code, with starts or steps proposed by the learned potential PET-MAD (216 atoms): 2,170 s on 16 vCPUs (AMD EPYC).", "r²SCAN+rVV10 relaxations of the defect with the wall at one place, in our DFT code, with starts or steps proposed by the learned potential PET-MAD, 10 runs (215 atoms): 428 to 764 s each on 8 vCPUs (AMD EPYC).", "r²SCAN+rVV10 relaxations in our DFT code, where the defect's forms at the wall's places differed, from each other's (215 atoms): 914 s on 8 vCPUs (AMD EPYC).", "r²SCAN+rVV10 elastic bands of one step of the wall, in our DFT code, with starts or steps proposed by the learned potential PET-MAD, 7 runs (215 atoms): 856 to 3,474 s each on 8 vCPUs (AMD EPYC).", "r²SCAN relaxation of the unit cell in our DFT code, with starts or steps proposed by the learned potential PET-MAD, and its Berry phases (4 atoms): 22 s on 8 vCPUs (AMD EPYC).", "r²SCAN single points in our DFT code, with a search for lower electronic states, 2 runs (215 to 216 atoms): 356 to 539 s each on 8 vCPUs (AMD EPYC).", "PBEsol relaxation of the unit cell in our DFT code, with starts or steps proposed by the learned potential PET-MAD, and its Berry phases (4 atoms): 20 s on 8 vCPUs (AMD EPYC).", "PBEsol single points in our DFT code, with a search for lower electronic states, 2 runs (215 to 216 atoms): 223 to 463 s each on 8 vCPUs (AMD EPYC).", "LDA relaxation of the unit cell in our DFT code, with starts or steps proposed by the learned potential PET-MAD, and its Berry phases (4 atoms): 17 s on 8 vCPUs (AMD EPYC).", "LDA single points in our DFT code, with a search for lower electronic states, 2 runs (215 to 216 atoms): 212 to 555 s each on 8 vCPUs (AMD EPYC).", "HSE06 relaxation of the unit cell in our DFT code, with starts or steps proposed by the learned potential PET-MAD (4 atoms): 19 s on 8 vCPUs (AMD EPYC).", "HSE06 single points in our DFT code, with a search for lower electronic states, 2 runs (215 to 216 atoms): 95 to 181 s each on one H200.", "r²SCAN+rVV10 single points in our DFT code, with a search for lower electronic states (215 atoms): 2,385 s on 16 vCPUs (AMD EPYC)."]}